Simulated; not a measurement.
{"formula": "Ba2Si", "space_group": "Pnma", "property": "infrared spectrum", "method": {"name": "r²SCAN, from the harmonic vibrations at Γ and the Born charges", "program": "dft", "known_error": "In our tests of r²SCAN on 200 measured infrared and Raman lines of 41 crystals, half of the frequencies were within 1.6% and nine in ten within 7%, soft ones worst, but no intensity was compared with a measurement."}, "notes": ["By symmetry, the optical modes are 6Ag + 3B1g + 6B2g + 3B3g, seen in Raman spectra alone; 5B1u + 2B2u + 5B3u, seen in infrared spectra alone; and 3Au, seen in neither.", "The lines are at their harmonic, transverse frequencies. Stability away from Γ wasn't calculated. Intensities are areas, averaged over directions and for a mole of the formula as it's written. A relative one has the largest as 100, and is null where symmetry forbids the line. Brackets give the direction of the field that is absorbed. Only the main shares of the kinetic energy are given. A line with no motion named may still stretch bonds."], "caution": "Some of these results are doubtful; see the notes after them.", "values": {"infrared_active_lines": 12, "strongest_line_cm-1": null}, "structure": {"cell": {"a": 8.465, "b": 5.411, "c": 10.121}, "sites": [["Ba", "4c", 0.0189, 0.25, 0.1715], ["Ba", "4c", 0.1464, 0.25, 0.5835], ["Si", "4c", 0.2492, 0.25, 0.9003]], "relaxed_in": "r²SCAN", "starting_structure": "a calculated one from the Materials Project"}, "ground_state": {"method": "r²SCAN", "program": "dft", "energy_above_hull_meV_per_atom": 0, "magnetic_order": "none"}, "notes_on_the_results": {"notes": ["In r²SCAN the least direct gap is only 0.16 eV, which is too small for us to rely on the response to a field. So the spectrum's numbers are only as calculated, and none but the number of lines counts as a value.", "The second strongest line, at 144 cm⁻¹, is 99% as strong as the strongest, so a small error could make them change places.", "The Born charges, as means over directions and each element's atoms, are 2.21 for Ba and −4.42 for Si.", "The highest longitudinal wave lies at 222 cm⁻¹.", "The remaining notes are on the crystal's structure and ground state.", "In r²SCAN, a gap as narrow as this crystal's is often half the real one, or less."]}, "run_times": {"this_property": ["r²SCAN DFPT Γ-point phonons, permittivity and Born charges with their ground state (12 atoms, 90 k-points, further k-points of its own for the field's response): 1.9 min on 16 vCPUs (AMD EPYC)."]}}